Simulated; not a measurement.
{"material": "amorphous La₀.₉Hf₀.₁O₁.₅₅ on Si", "family": "amorphous insulators on silicon, germanium and other cubic channels", "design": {"channel": "Si", "host": "La", "guest": "Hf", "share": 0.1, "nitrogen": 0}, "what": "one periodic stack of amorphous La₀.₉Hf₀.₁O₁.₅₅ and Si(001), with two interfaces", "formula": "Hf4La36O78Si88", "method": "A stack is periodic, with two abrupt interfaces on Si(001), and has no native oxide, interlayer, hydrogen or fixed charge. The insulator has just enough extra anions to take the electrons of the faces' cut bonds. The insulator was melted and quenched between the faces by the learned potential PET-MAD, with every mass set to 25 u, under restraints that keep the channel whole, its back bonds free of anions, the anions apart and the film unpolarised. Then r²SCAN relaxed it for up to about eight steps at one k-point, with the channel's inner planes held, and lined up the two sides by the potentials at their atoms. The insulator's edges are medians over 6 cells of the glass alone, which PET-MAD quenched and r²SCAN relaxed. They are from PBE0 with 1/ε∞ of exact exchange, in one snapshot of PET-MAD's zero-point and 300 K vibrations. The channel's edges are HSE06's at r²SCAN's lattice, with the valence edge raised as spin–orbit coupling raises r²SCAN's. The code is our DFT code, but for the channel's lattice and spin–orbit shift and the glass's ε∞, which are VASP's.", "check_against_measurements": {"summary": "This method failed its check, against internal photoemission from one group on 12 channels and photoemission from seven groups on silicon. Between channels, a change in the insulator's conduction edge over the channel's valence edge was 0.68 eV off (root mean square), where 0.5 was allowed and predicting no change gives 0.70. A change of insulator was 0.69 eV off for electrons, against 0.64, and 0.87 for holes, against 0.92. Without silica, both were about twice as far off as predicting no change. Against internal photoemission, the conduction edges of insulators other than silica lay 0.5 eV too low on silicon, on average, and 0.5 eV too high on germanium. Barriers for holes were 0.7 eV too high on average, and Al₂O₃'s and HfO₂'s on silicon 0.9 to 2.3 eV too high. Nine of the alloy channels weren't compared, SiGe among them. The channel's gap, which the barrier for electrons subtracts, is unchecked, as are the density, the permittivity and the bonds.", "properties": {}}, "caveats": ["The potential feels no long-range field, and it sets where the ions near the interface end up, and so the interface's dipole. Melting eight pairs again in r²SCAN moved their mean barriers by up to 0.7 eV, and the standard errors leave that out.", "A stack has a gap if r²SCAN gives it over 0.3 eV at its one k-point. The others are averaged in, and the mean is unsound if they are the majority.", "By our own rule, a cell is partly crystallised if its cations' strongest Bragg peak is over half a perfect crystal's. Glassy ones have 0.15 to 0.4 of it, and some lie between.", "The hybrid's gaps of these glasses can miss those of real films by about 2 eV either way. Silica's is 9.9 eV against a measured 8.9 (Afanas'ev and Stesmans, 2000)."], "against_photoemission": "This very pair wasn't compared. In the check's AlLaO₃ on Si, the insulator's conduction edge over the channel's valence edge is within 0.1 eV of one group's measured value, and the barrier for holes is 0.36 eV above what follows from that group's gap of the insulator. In the check's LaLuO₃ on Si, the insulator's conduction edge over the channel's valence edge is 0.12 eV below one group's measured value, and the barrier for holes is 0.21 eV above what follows from that group's gap of the insulator. In the check's LaScO₃ on Si, the insulator's conduction edge over the channel's valence edge is 0.18 eV below one group's measured value, and the barrier for holes is within 0.1 eV of what follows from that group's gap of the insulator. This design may miss by another amount.", "this_stack": {"electron_barrier_ev": 1.749, "hole_barrier_ev": 2.291, "r2scan_gap_at_one_k_point_ev": 1.081}, "mean_of_all_stacks": {"electron_barrier_ev": 1.825, "hole_barrier_ev": 2.216, "percent_with_a_gap": 100.0}, "partly_crystallised": false, "strongest_bragg_peak_of_the_cations": 0.297, "mean_atom_of_the_channel_faces": {"bonds_to_insulator_anions": 2.0, "bonds_to_insulator_cations": 0.0, "bonds_along_the_face": 0.0, "share_with_under_four_bonds": 0.0}, "largest_force_left_ev_angstrom": 0.048, "quench_ps": 13.8, "structure_from_learned_potential": {"lattice_angstrom": [[10.88, 0.0, 0.0], [0.0, 10.88, 0.0], [0.0, 0.0, 32.183]], "sites_fractional": [["Si", 0.9806, 0.9969, 0.4276], ["Si", 0.291, 0.2713, 0.4245], ["Si", 0.0263, 0.5216, 0.4232], ["Si", 0.2329, 0.7303, 0.4231], ["Si", 0.5227, 0.0222, 0.42], ["Si", 0.7236, 0.2313, 0.4272], ["Si", 0.4888, 0.4885, 0.4248], ["Si", 0.7841, 0.779, 0.429], ["Si", 0.1348, 0.3742, 0.3835], ["Si", 0.3846, 0.1319, 0.3786], ["Si", 0.1247, 0.8826, 0.3843], ["Si", 0.3782, 0.6266, 0.3815], ["Si", 0.6274, 0.3774, 0.3826], ["Si", 0.8714, 0.1298, 0.3834], ["Si", 0.6366, 0.8759, 0.3828], ["Si", 0.8805, 0.6317, 0.3834], ["Si", 0.0019, 0.2519, 0.3407], ["Si", 0.2517, 0.0026, 0.3396], ["Si", 0.0035, 0.7547, 0.3394], ["Si", 0.2525, 0.5011, 0.3387], ["Si", 0.506, 0.2568, 0.337], ["Si", 0.7537, 0.0027, 0.3386], ["Si", 0.5048, 0.7534, 0.3399], ["Si", 0.7537, 0.5039, 0.3404], ["Si", 0.125, 0.125, 0.2958], ["Si", 0.375, 0.375, 0.2958], ["Si", 0.125, 0.625, 0.2958], ["Si", 0.375, 0.875, 0.2958], ["Si", 0.625, 0.125, 0.2958], ["Si", 0.875, 0.375, 0.2958], ["Si", 0.625, 0.625, 0.2958], ["Si", 0.875, 0.875, 0.2958], ["Si", 0.0, 0.0, 0.2535], ["Si", 0.25, 0.25, 0.2535], ["Si", 0.0, 0.5, 0.2535], ["Si", 0.25, 0.75, 0.2535], ["Si", 0.5, 0.0, 0.2535], ["Si", 0.75, 0.25, 0.2535], ["Si", 0.5, 0.5, 0.2535], ["Si", 0.75, 0.75, 0.2535], ["Si", 0.125, 0.375, 0.2113], ["Si", 0.375, 0.125, 0.2113], ["Si", 0.125, 0.875, 0.2113], ["Si", 0.375, 0.625, 0.2113], ["Si", 0.625, 0.375, 0.2113], ["Si", 0.875, 0.125, 0.2113], ["Si", 0.625, 0.875, 0.2113], ["Si", 0.875, 0.625, 0.2113], ["Si", 0.0, 0.25, 0.169], ["Si", 0.25, 0.0, 0.169], ["Si", 0.0, 0.75, 0.169], ["Si", 0.25, 0.5, 0.169], ["Si", 0.5, 0.25, 0.169], ["Si", 0.75, 0.0, 0.169], ["Si", 0.5, 0.75, 0.169], ["Si", 0.75, 0.5, 0.169], ["Si", 0.125, 0.125, 0.1268], ["Si", 0.375, 0.375, 0.1268], ["Si", 0.125, 0.625, 0.1268], ["Si", 0.375, 0.875, 0.1268], ["Si", 0.625, 0.125, 0.1268], ["Si", 0.875, 0.375, 0.1268], ["Si", 0.625, 0.625, 0.1268], ["Si", 0.875, 0.875, 0.1268], ["Si", 0.0027, 0.9974, 0.0838], ["Si", 0.2439, 0.2527, 0.0847], ["Si", 0.9985, 0.5006, 0.0831], ["Si", 0.2474, 0.7527, 0.0828], ["Si", 0.4985, 0.9987, 0.0828], ["Si", 0.7515, 0.2473, 0.0841], ["Si", 0.4994, 0.4996, 0.0863], ["Si", 0.7469, 0.7524, 0.0831], ["Si", 0.1193, 0.3737, 0.0395], ["Si", 0.3605, 0.1199, 0.0434], ["Si", 0.1268, 0.8783, 0.0377], ["Si", 0.3725, 0.6194, 0.0439], ["Si", 0.6218, 0.3731, 0.0446], ["Si", 0.8747, 0.1192, 0.0418], ["Si", 0.6211, 0.8747, 0.0377], ["Si", 0.8717, 0.6249, 0.0407], ["Si", 0.009, 0.2273, 0.9982], ["Si", 0.2263, 0.0268, 0.9924], ["Si", 0.9808, 0.7677, 0.9987], ["Si", 0.2703, 0.48, 0.9999], ["Si", 0.4732, 0.263, 0.0075], ["Si", 0.7717, 0.9824, 0.9962], ["Si", 0.5088, 0.7196, 0.0], ["Si", 0.7246, 0.5119, 0.0014], ["O", 0.764, 0.4549, 0.9567], ["La", 0.2405, 0.337, 0.6467], ["La", 0.3295, 0.9912, 0.6834], ["La", 0.386, 0.6534, 0.7118], ["O", 0.1166, 0.5502, 0.863], ["O", 0.4003, 0.4447, 0.6048], ["O", 0.4995, 0.4772, 0.7341], ["O", 0.2008, 0.4397, 0.5272], ["O", 0.1658, 0.8136, 0.8576], ["O", 0.4505, 0.6234, 0.8678], ["La", 0.0686, 0.2943, 0.5035], ["La", 0.9606, 0.1919, 0.8868], ["La", 0.4925, 0.0917, 0.8143], ["O", 0.2854, 0.9956, 0.9471], ["O", 0.4043, 0.9507, 0.539], ["O", 0.4274, 0.9081, 0.8635], ["O", 0.6022, 0.285, 0.7897], ["O", 0.4184, 0.1823, 0.6376], ["O", 0.276, 0.2136, 0.7084], ["Hf", 0.6163, 0.8992, 0.7251], ["O", 0.4943, 0.1453, 0.8851], ["O", 0.1226, 0.377, 0.7755], ["O", 0.8342, 0.4571, 0.7635], ["O", 0.8201, 0.7997, 0.8301], ["O", 0.9392, 0.2781, 0.9573], ["La", 0.5838, 0.7697, 0.8252], ["O", 0.8854, 0.8856, 0.443], ["O", 0.0078, 0.3506, 0.6605], ["O", 0.9524, 0.8332, 0.6179], ["O", 0.1284, 0.6273, 0.4398], ["O", 0.0385, 0.068, 0.4669], ["La", 0.8526, 0.814, 0.5525], ["O", 0.2824, 0.7704, 0.4694], ["O", 0.518, 0.1956, 0.9653], ["O", 0.916, 0.6092, 0.5509], ["La", 0.513, 0.951, 0.9267], ["O", 0.5428, 0.3957, 0.9031], ["O", 0.2397, 0.5047, 0.6859], ["La", 0.7732, 0.505, 0.5015], ["O", 0.5402, 0.5403, 0.469], ["O", 0.6387, 0.7593, 0.556], ["O", 0.5192, 0.2083, 0.5575], ["O", 0.3879, 0.6372, 0.5391], ["O", 0.8739, 0.8722, 0.9841], ["O", 0.5036, 0.0509, 0.7296], ["La", 0.8658, 0.1889, 0.6774], ["La", 0.4769, 0.4826, 0.8098], ["Hf", 0.7926, 0.3052, 0.7983], ["O", 0.1158, 0.1282, 0.9822], ["O", 0.022, 0.6754, 0.7627], ["Hf", 0.3805, 0.0895, 0.5781], ["O", 0.0365, 0.957, 0.7629], ["O", 0.8641, 0.6156, 0.8944], ["O", 0.2813, 0.9759, 0.6167], ["O", 0.8816, 0.1903, 0.7626], ["O", 0.7352, 0.7255, 0.4732], ["O", 0.2305, 0.5275, 0.9541], ["La", 0.876, 0.476, 0.6106], ["O", 0.7847, 0.2559, 0.6134], ["La", 0.7572, 0.1884, 0.5425], ["O", 0.2864, 0.0313, 0.7977], ["La", 0.8584, 0.9852, 0.7983], ["La", 0.4975, 0.2648, 0.7205], ["O", 0.6725, 0.5606, 0.8312], ["La", 0.3563, 0.303, 0.9117], ["O", 0.6233, 0.1218, 0.4399], ["O", 0.9762, 0.4686, 0.4671], ["O", 0.898, 0.6, 0.6785], ["O", 0.0284, 0.7135, 0.9546], ["O", 0.4437, 0.7563, 0.9565], ["O", 0.0291, 0.0458, 0.6678], ["La", 0.6727, 0.2444, 0.9174], ["La", 0.6423, 0.5867, 0.9065], ["O", 0.7874, 0.9431, 0.7113], ["La", 0.5797, 0.3278, 0.6185], ["La", 0.5245, 0.6417, 0.5976], ["La", 0.242, 0.9883, 0.4904], ["O", 0.7306, 0.0367, 0.951], ["O", 0.6291, 0.4614, 0.554], ["La", 0.8965, 0.5995, 0.8197], ["O", 0.9779, 0.9925, 0.8714], ["O", 0.6202, 0.6192, 0.9877], ["La", 0.1327, 0.1567, 0.761], ["O", 0.9008, 0.3476, 0.5439], ["O", 0.3861, 0.3832, 0.4406], ["La", 0.7074, 0.5423, 0.7106], ["O", 0.2228, 0.1486, 0.5549], ["O", 0.4474, 0.9553, 0.4564], ["O", 0.6786, 0.3111, 0.6909], ["O", 0.1096, 0.1861, 0.8339], ["La", 0.9766, 0.8406, 0.6903], ["O", 0.1057, 0.8522, 0.5358], ["O", 0.1348, 0.3253, 0.901], ["La", 0.0066, 0.4972, 0.929], ["La", 0.1831, 0.801, 0.7822], ["La", 0.1601, 0.6521, 0.5216], ["La", 0.5074, 0.7756, 0.4973], ["La", 0.0453, 0.5007, 0.7199], ["O", 0.8792, 0.0309, 0.5557], ["La", 0.0719, 0.9961, 0.5946], ["O", 0.6203, 0.7269, 0.7477], ["O", 0.925, 0.374, 0.8421], ["O", 0.667, 0.5336, 0.6377], ["La", 0.8736, 0.83, 0.9021], ["O", 0.7663, 0.2885, 0.4715], ["O", 0.3733, 0.369, 0.9892], ["Hf", 0.1407, 0.3802, 0.837], ["O", 0.2547, 0.2096, 0.4684], ["O", 0.4958, 0.8344, 0.681], ["O", 0.6353, 0.9513, 0.7898], ["O", 0.7683, 0.1782, 0.8488], ["La", 0.214, 0.0061, 0.8662], ["O", 0.3253, 0.3565, 0.841], ["O", 0.2233, 0.8147, 0.7095], ["La", 0.4159, 0.4147, 0.5269], ["O", 0.3653, 0.6686, 0.7815], ["O", 0.6578, 0.8093, 0.8989], ["La", 0.2794, 0.683, 0.8977]]}, "structure_after_r2scan": {"lattice_angstrom": [[10.88, 0.0, 0.0], [0.0, 10.88, 0.0], [0.0, 0.0, 32.183]], "sites_fractional": [["Si", 0.9806, 0.9946, 0.4258], ["Si", 0.2895, 0.2704, 0.4226], ["Si", 0.026, 0.5194, 0.4218], ["Si", 0.2316, 0.729, 0.4224], ["Si", 0.5217, 0.0208, 0.4191], ["Si", 0.7234, 0.2302, 0.4259], ["Si", 0.4874, 0.487, 0.4243], ["Si", 0.7814, 0.7781, 0.4277], ["Si", 0.1343, 0.3738, 0.3822], ["Si", 0.3842, 0.1306, 0.3776], ["Si", 0.1252, 0.8815, 0.3834], ["Si", 0.3781, 0.6263, 0.3813], ["Si", 0.6272, 0.3774, 0.3822], ["Si", 0.8716, 0.1295, 0.3826], ["Si", 0.6354, 0.8754, 0.3819], ["Si", 0.879, 0.6302, 0.383], ["Si", 0.0016, 0.2514, 0.3399], ["Si", 0.2515, 0.002, 0.3389], ["Si", 0.0029, 0.7538, 0.339], ["Si", 0.2528, 0.5011, 0.3381], ["Si", 0.5059, 0.2566, 0.3367], ["Si", 0.7535, 0.0024, 0.3381], ["Si", 0.5042, 0.7527, 0.3394], ["Si", 0.753, 0.5032, 0.3398], ["Si", 0.125, 0.125, 0.2958], ["Si", 0.375, 0.375, 0.2958], ["Si", 0.125, 0.625, 0.2958], ["Si", 0.375, 0.875, 0.2958], ["Si", 0.625, 0.125, 0.2958], ["Si", 0.875, 0.375, 0.2958], ["Si", 0.625, 0.625, 0.2958], ["Si", 0.875, 0.875, 0.2958], ["Si", 0.0, 0.0, 0.2535], ["Si", 0.25, 0.25, 0.2535], ["Si", 0.0, 0.5, 0.2535], ["Si", 0.25, 0.75, 0.2535], ["Si", 0.5, 0.0, 0.2535], ["Si", 0.75, 0.25, 0.2535], ["Si", 0.5, 0.5, 0.2535], ["Si", 0.75, 0.75, 0.2535], ["Si", 0.125, 0.375, 0.2113], ["Si", 0.375, 0.125, 0.2113], ["Si", 0.125, 0.875, 0.2113], ["Si", 0.375, 0.625, 0.2113], ["Si", 0.625, 0.375, 0.2113], ["Si", 0.875, 0.125, 0.2113], ["Si", 0.625, 0.875, 0.2113], ["Si", 0.875, 0.625, 0.2113], ["Si", 0.0, 0.25, 0.169], ["Si", 0.25, 0.0, 0.169], ["Si", 0.0, 0.75, 0.169], ["Si", 0.25, 0.5, 0.169], ["Si", 0.5, 0.25, 0.169], ["Si", 0.75, 0.0, 0.169], ["Si", 0.5, 0.75, 0.169], ["Si", 0.75, 0.5, 0.169], ["Si", 0.125, 0.125, 0.1268], ["Si", 0.375, 0.375, 0.1268], ["Si", 0.125, 0.625, 0.1268], ["Si", 0.375, 0.875, 0.1268], ["Si", 0.625, 0.125, 0.1268], ["Si", 0.875, 0.375, 0.1268], ["Si", 0.625, 0.625, 0.1268], ["Si", 0.875, 0.875, 0.1268], ["Si", 0.0023, 0.9974, 0.0835], ["Si", 0.2453, 0.2509, 0.0849], ["Si", 0.9981, 0.5004, 0.0831], ["Si", 0.2474, 0.7526, 0.0829], ["Si", 0.4986, 0.9982, 0.0827], ["Si", 0.7519, 0.2468, 0.0842], ["Si", 0.4987, 0.4998, 0.086], ["Si", 0.7474, 0.751, 0.0825], ["Si", 0.1192, 0.3715, 0.0404], ["Si", 0.361, 0.1183, 0.0429], ["Si", 0.1263, 0.877, 0.0374], ["Si", 0.3701, 0.6191, 0.0434], ["Si", 0.621, 0.371, 0.0448], ["Si", 0.8735, 0.1188, 0.0413], ["Si", 0.6203, 0.8742, 0.0371], ["Si", 0.8708, 0.6215, 0.0394], ["Si", 0.01, 0.2264, 0.9986], ["Si", 0.2253, 0.0257, 0.992], ["Si", 0.9805, 0.7662, 0.9981], ["Si", 0.2681, 0.4762, 0.0003], ["Si", 0.4733, 0.2621, 0.007], ["Si", 0.7709, 0.9814, 0.9954], ["Si", 0.5073, 0.719, 0.9997], ["Si", 0.7204, 0.5078, 0.0003], ["O", 0.7524, 0.4493, 0.9551], ["La", 0.2328, 0.3386, 0.6472], ["La", 0.3177, 0.9912, 0.6825], ["La", 0.3803, 0.6524, 0.7127], ["O", 0.1032, 0.5441, 0.8643], ["O", 0.3995, 0.4551, 0.6045], ["O", 0.4896, 0.4738, 0.735], ["O", 0.2053, 0.4418, 0.5257], ["O", 0.1725, 0.8175, 0.8579], ["O", 0.4368, 0.6264, 0.8686], ["La", 0.0731, 0.2915, 0.5042], ["La", 0.9502, 0.1861, 0.8881], ["La", 0.4884, 0.0879, 0.8133], ["O", 0.2839, 0.9925, 0.9467], ["O", 0.4046, 0.9544, 0.5388], ["O", 0.438, 0.9174, 0.8586], ["O", 0.5961, 0.2836, 0.7899], ["O", 0.4095, 0.1859, 0.6365], ["O", 0.2678, 0.2118, 0.7081], ["Hf", 0.6108, 0.8988, 0.7204], ["O", 0.482, 0.1491, 0.8844], ["O", 0.1079, 0.3728, 0.7758], ["O", 0.8252, 0.4538, 0.7639], ["O", 0.8157, 0.798, 0.8297], ["O", 0.939, 0.2804, 0.9583], ["La", 0.5762, 0.7706, 0.8222], ["O", 0.8839, 0.8843, 0.4402], ["O", 0.0042, 0.3483, 0.6589], ["O", 0.9501, 0.834, 0.6172], ["O", 0.1263, 0.6264, 0.4377], ["O", 0.0379, 0.0643, 0.4653], ["La", 0.8457, 0.813, 0.5534], ["O", 0.2802, 0.7691, 0.4686], ["O", 0.5163, 0.1976, 0.964], ["O", 0.9158, 0.608, 0.5503], ["La", 0.5107, 0.952, 0.9246], ["O", 0.5346, 0.3971, 0.898], ["O", 0.2319, 0.5061, 0.6862], ["La", 0.7772, 0.503, 0.5006], ["O", 0.5378, 0.5387, 0.4687], ["O", 0.6325, 0.7585, 0.5584], ["O", 0.5089, 0.2137, 0.5567], ["O", 0.3876, 0.6441, 0.541], ["O", 0.874, 0.8713, 0.9837], ["O", 0.4945, 0.0456, 0.7258], ["La", 0.8556, 0.1812, 0.677], ["La", 0.4688, 0.4794, 0.8116], ["Hf", 0.7857, 0.3004, 0.7978], ["O", 0.1158, 0.1277, 0.9813], ["O", 0.0187, 0.6676, 0.7645], ["Hf", 0.3751, 0.0923, 0.5777], ["O", 0.0254, 0.9527, 0.7615], ["O", 0.8523, 0.6148, 0.8955], ["O", 0.2743, 0.9762, 0.6152], ["O", 0.8713, 0.1878, 0.7602], ["O", 0.732, 0.7272, 0.4723], ["O", 0.2251, 0.5172, 0.9538], ["La", 0.869, 0.4705, 0.6095], ["O", 0.7775, 0.252, 0.6138], ["La", 0.7503, 0.194, 0.5427], ["O", 0.2778, 0.0345, 0.7964], ["La", 0.8516, 0.9853, 0.7997], ["La", 0.4892, 0.2629, 0.7209], ["O", 0.6611, 0.565, 0.8309], ["La", 0.3473, 0.3055, 0.9117], ["O", 0.6218, 0.1218, 0.4379], ["O", 0.977, 0.4636, 0.4653], ["O", 0.8893, 0.5966, 0.6779], ["O", 0.0281, 0.7129, 0.9537], ["O", 0.4444, 0.7529, 0.9554], ["O", 0.0289, 0.0433, 0.6678], ["La", 0.6626, 0.2479, 0.9141], ["La", 0.6284, 0.5913, 0.9067], ["O", 0.7762, 0.949, 0.7024], ["La", 0.5732, 0.3332, 0.6191], ["La", 0.508, 0.6656, 0.6043], ["La", 0.2406, 0.9868, 0.4903], ["O", 0.7307, 0.0338, 0.9497], ["O", 0.6517, 0.4348, 0.5522], ["La", 0.8862, 0.5952, 0.8206], ["O", 0.9752, 0.9883, 0.8725], ["O", 0.6179, 0.6175, 0.9877], ["La", 0.1212, 0.1538, 0.7594], ["O", 0.9079, 0.3414, 0.5447], ["O", 0.3852, 0.3807, 0.4386], ["La", 0.6993, 0.5403, 0.7104], ["O", 0.2171, 0.1462, 0.5526], ["O", 0.4478, 0.9531, 0.4556], ["O", 0.6697, 0.3115, 0.6903], ["O", 0.0919, 0.1818, 0.8326], ["La", 0.9691, 0.841, 0.6891], ["O", 0.104, 0.8538, 0.5352], ["O", 0.1283, 0.3139, 0.9002], ["La", 0.9955, 0.4942, 0.9289], ["La", 0.1759, 0.7992, 0.7826], ["La", 0.1578, 0.653, 0.5229], ["La", 0.506, 0.7746, 0.4987], ["La", 0.0363, 0.4983, 0.72], ["O", 0.8693, 0.0275, 0.5555], ["La", 0.0648, 0.9988, 0.5934], ["O", 0.6161, 0.7267, 0.7433], ["O", 0.9104, 0.3692, 0.8438], ["O", 0.6502, 0.5408, 0.6375], ["La", 0.8662, 0.8283, 0.9024], ["O", 0.7666, 0.2872, 0.4701], ["O", 0.3741, 0.369, 0.9893], ["Hf", 0.1282, 0.374, 0.8373], ["O", 0.2513, 0.205, 0.4655], ["O", 0.4902, 0.8272, 0.6757], ["O", 0.6335, 0.9499, 0.7849], ["O", 0.762, 0.1663, 0.8466], ["La", 0.2093, 0.0131, 0.8652], ["O", 0.3124, 0.3537, 0.8403], ["O", 0.2195, 0.813, 0.71], ["La", 0.4197, 0.4211, 0.5287], ["O", 0.3654, 0.6749, 0.7817], ["O", 0.6517, 0.81, 0.8981], ["La", 0.2678, 0.6822, 0.9005]]}, "definitions": "The barrier for holes is the channel's valence edge less the insulator's, and that for electrons is the insulator's conduction edge less the channel's. By our own rule, the glass's valence edge passes over one filled level for every 20 anions, which in oxides usually puts it 0.2 to 0.7 eV under the highest, and with nitrogen can put it further. Its conduction edge passes over up to as many empty levels that are spread over fewer than ten atoms.", "run_times": ["r²SCAN and HSE06 on the channel's crystal in our DFT code (8 atoms): 26 s on 16 vCPUs (Intel Xeon).", "melt, quench and vibrations of the glass with PET-MAD, 6 runs (92 atoms): 702 to 2,034 s each on 4 vCPUs (AMD EPYC, Intel Xeon).", "r²SCAN relaxation of the glass in our DFT code, 6 runs (92 atoms): 170 to 773 s each on 16 vCPUs (AMD EPYC, Intel Xeon).", "levels of the glass in our DFT code, once with HSE06 and twice with dielectric-dependent PBE0, 6 runs (92 atoms): 469 to 843 s each on 16 vCPUs (AMD EPYC, Intel Xeon).", "melt and quench of the insulator on the channel with PET-MAD, 10 runs (206 atoms): 466 to 1,811 s each on 16 vCPUs (AMD EPYC, Intel Xeon).", "r²SCAN relaxation of the stack in our DFT code, 10 runs (206 atoms): 131 to 297 s each on 16 vCPUs (AMD EPYC, Intel Xeon)."]}